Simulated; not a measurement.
{"formula": "HgGa4P4Se", "space_group": "R3m", "property": "Seebeck coefficient against doping and temperature", "of": {"carriers": "holes"}, "method": {"name": "Boltzmann equation at a constant relaxation time, on r²SCAN's bands with spin–orbit coupling", "program": "The DFT code and BoltzTraP2 26.3.1", "known_error": "In our only tests with gaps over 1 eV in r²SCAN, on three oxides and TiCoSb, whose gaps reach 2.2 eV, it fell short of all 14 measured coefficients, typically by a third. Our checks add no k-points between the lines that a note describes, so a value can occasionally be off by several times what they show, above all where many bands cross near an edge, as in a supercell."}, "notes": ["Each mass is that of one parabolic band with as many holes and the same conductivity or Seebeck coefficient.", "While one sign of carrier conducts, the coefficient depends on how the relaxation time changes with energy, and not on its length. The second set of values has scattering in proportion to the density of states, which in doped crystals missed measurements by more, nearly always falling short, and sometimes had the wrong sign.", "Doping only moves the Fermi level in the static crystal's bands, which is crude at 10²¹ per cm³. Phonon drag and polarons are left out, and whether the crystal can be so doped or so heated isn't calculated.", "The remaining notes are on the crystal's structure and ground state.", "With spin–orbit coupling a gap in r²SCAN is usually too narrow, so it needn't be nearer the real one than the gap without."], "caution": "Some of these results are doubtful; see the notes after them.", "values": {"net_doping_per_cm3": [1e+18, 1e+19, 1e+20, 1e+21], "seebeck_coefficient_microvolt_per_K": {"300 K": [440, 246, 85, 34], "600 K": [542, 346, 172, 65], "900 K": [599, 418, 234, 91]}, "seebeck_coefficient_with_scattering_by_density_of_states_microvolt_per_K": {"300 K": [392, 200, 43, 28], "600 K": [484, 288, 113, 50], "900 K": [467, 351, 170, 65]}, "seebeck_coefficient_by_axis_microvolt_per_K": {"a": {"300 K": [441, 246, 85, 34], "600 K": [542, 346, 172, 63], "900 K": [604, 417, 233, 89]}, "c": {"300 K": [427, 247, 113, 83], "600 K": [568, 373, 200, 134], "900 K": [281, 483, 309, 189]}}, "conductivity_over_relaxation_time_1e18_per_ohm_m_s": {"300 K": [0.038, 0.36, 2.6, 20], "600 K": [0.027, 0.26, 2.3, 20], "900 K": [0.023, 0.23, 2.1, 20]}, "conductivity_over_relaxation_time_by_axis_1e18_per_ohm_m_s": {"a": {"300 K": [0.057, 0.54, 3.8, 30], "600 K": [0.04, 0.39, 3.4, 29], "900 K": [0.034, 0.34, 3.2, 29]}, "c": {"300 K": [0.00088, 0.0078, 0.066, 0.86], "600 K": [0.00067, 0.0066, 0.062, 1.0], "900 K": [0.0009, 0.007, 0.07, 1.3]}}, "undoped_seebeck_coefficient_microvolt_per_K": {"600 K": -764, "900 K": -560}, "undoped_seebeck_coefficient_with_scattering_by_density_of_states_microvolt_per_K": {"600 K": -918, "900 K": -610}, "undoped_seebeck_coefficient_by_axis_microvolt_per_K": {"a": {"600 K": -615, "900 K": -459}, "c": {"600 K": -1081, "900 K": -826}}, "undoped_conductivity_over_relaxation_time_1e18_per_ohm_m_s": {"600 K": 7.9e-05, "900 K": 0.0057}, "undoped_conductivity_over_relaxation_time_by_axis_1e18_per_ohm_m_s": {"a": {"600 K": 8.1e-05, "900 K": 0.0062}, "c": {"600 K": 7.6e-05, "900 K": 0.0047}}, "undoped_carriers_of_each_sign_per_cm3": {"600 K": 430000000000000.0, "900 K": 4.3e+16}, "fermi_level_below_the_valence_band_top_eV": {"300 K": [-0.08, -0.01, 0.08, 0.35], "600 K": [-0.21, -0.09, 0.05, 0.35], "900 K": [-0.37, -0.19, 0.01, 0.34]}, "conductivity_mass_in_electron_masses": {"300 K": [0.74, 0.77, 1.1, 1.4], "600 K": [1.0, 1.1, 1.2, 1.4], "900 K": [1.2, 1.2, 1.3, 1.4]}, "seebeck_mass_in_electron_masses": {"300 K": [0.66, 0.66, 0.65, 1.1], "600 K": [0.73, 0.74, 0.81, 1.1], "900 K": [0.85, 0.86, 0.92, 1.1]}, "highest_power_factor_over_relaxation_time_1e10_W_per_m_K2_s": {"300 K": 3.4, "600 K": 9.8, "900 K": 17}, "doping_at_that_power_factor_per_cm3": {"300 K": 6e+20, "600 K": 6e+20, "900 K": 6e+20}, "seebeck_coefficient_at_that_power_factor_microvolt_per_K": {"300 K": 54, "600 K": 91, "900 K": 119}, "with_a_coefficient_of_at_least_100_microvolt_per_K": {"highest_power_factor_over_relaxation_time_1e10_W_per_m_K2_s": {"300 K": 2.5, "600 K": 9.6}, "doping_at_that_power_factor_per_cm3": {"300 K": 3e+19, "600 K": 5e+20}, "seebeck_coefficient_at_that_power_factor_microvolt_per_K": {"300 K": 173, "600 K": 102}}, "gap_of_these_bands_eV": 1.1}, "structure": {"cell": {"a": 3.904, "c": 49.27}, "sites": [["Hg", "3a", 0, 0, 0], ["Ga", "3a", 0, 0, 0.1919], ["Ga", "3a", 0, 0, 0.398], ["Ga", "3a", 0, 0, 0.5885], ["Ga", "3a", 0, 0, 0.795], ["P", "3a", 0, 0, 0.0494], ["P", "3a", 0, 0, 0.2399], ["P", "3a", 0, 0, 0.4461], ["P", "3a", 0, 0, 0.843], ["Se", "3a", 0, 0, 0.6374]], "relaxed_in": "r²SCAN", "starting_structure": "a calculated one, made by putting other elements into a structure from the Materials Project or the Crystallography Open Database and relaxing it with the learned potential PET-OMat"}, "ground_state": {"method": "r²SCAN", "program": "dft", "energy_above_hull_meV_per_atom": 29, "magnetic_order": "none"}, "notes_on_the_results": {"notes": ["The undoped crystal's own electrons and holes change the coefficient by 10 μV/K or more up to 10¹⁸ per cm³ at 900 K, and the second set's often at heavier doping and lower temperature too. Those values hang on the gap, and on giving electrons and holes the same relaxation time. r²SCAN usually makes a gap too narrow. HSE06 gives these bands a gap of 1.53 eV.", "The bands have a gap of 1.10 eV, against a gap of 1.20 eV without spin–orbit coupling.", "The sums count the calculated bands' states within 1.2 eV of the band edges, with BoltzTraP2's limit on the Fermi function's argument (fd._FD_XMAX) set to 60. For the second set, our script finds the mean squared velocity at each energy in bins of 0.005 meV, on up to eight randomly shifted k-meshes.", "BoltzTraP2 interpolated the bands from 629 k-points that symmetry leaves distinct, and misses further points near the edges by about 1 meV. The crystal's lattice planes lie up to 16.4 Å apart, so each k-point near a band edge was put on a line of 16 across the zone, at right angles to those planes. As a check, the sums were repeated with lines of half as many, and with a Fourier series that is smoother from one line to the next, each time with other random shifts. That changes the given tables of Seebeck coefficients and conductivities by 5% or less, with a coefficient's size taken as at least 86 μV/K and at most 500.", "The undoped values hang on the gap, and the coefficient above all on the assumption that electrons and holes have the same relaxation time. At 600 and 900 K they hold only for a perfect crystal, since a real one's defects can outnumber so few carriers. At 300 K so few carriers cross the gap that they aren't given.", "The values without an axis are for grains of all orientations side by side. It can conduct under 5% as well along c as it does at best, so the coefficient there is of little use, and a few carriers of the other sign can set it.", "The highest power factor is sought among the dopings of 10¹⁷ to 10²¹ per cm³ that give the coefficient the carriers' own sign, and leave the Fermi level within 0.5 eV of the gap. At 300 and 600 K its coefficient is under 100 μV/K in size, so the carriers' own conduction of heat would leave a poor thermoelectric.", "The remaining notes are on the crystal's structure and ground state.", "Without spin–orbit coupling, a narrow gap in r²SCAN of a compound of Sb, Te, Hg or Tl can be too wide as well as too narrow."]}, "run_times": {"this_property": ["r²SCAN+SOC single point with band energies, 4 runs (10 atoms, 49 k-points): from 11 s (bands at 12 k-points) to 25 s (bands at 81 k-points) on 16 vCPUs (AMD EPYC), summing to 71 s.", "r²SCAN+SOC single point with band energies, 2 runs (10 atoms, 49 k-points, bands at 248 k-points): 2.1 to 2.9 min each on 16 vCPUs (Intel Xeon).", "BoltzTraP2, band interpolation and Boltzmann transport, 3 runs (10 atoms, 24 bands): from 64 s (361 irreducible k-points) to 78 s (629 irreducible k-points) on 4 vCPUs (AMD EPYC), summing to 3.6 min.", "Together these used 1.9 vCPU-hours."]}}